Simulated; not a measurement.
{"formula": "C18H26Lu2N2O20", "space_group": "P-1", "property": "refractive index and optical absorption", "method": {"name": "r²SCAN+rVV10 by independent particles, moved to HSE06's gap, without excitons, local fields, phonons or spin–orbit coupling", "program": "dft", "known_error": "In our tests on 54 crystals with direct gaps over 1.2 eV, it missed the refractive index measured below the gap by 3% on average, while Abbe numbers were about a quarter too high, and absorption near the edge was often only half the measured."}, "notes": ["Local fields would lower the index and the absorption most for light polarised perpendicular to its layers. In our tests on four layered semiconductors, that index less the one within the layers was 0.2 to 0.6 too high, so a large birefringence may be half the real one, and a small one many times too small or of the wrong sign.", "r²SCAN puts lutetium's filled 4f level too high, so it may form the valence top here or mix into it, where a real crystal's doesn't.", "Coordinates of k are in the reciprocal axes of the conventional cell.", "The remaining notes are on the crystal's structure and ground state.", "The gap in r²SCAN+rVV10 is typically 20 to 30% too narrow, by our tests."], "values": {"refractive_index_at_long_wavelengths": 1.65, "electronic_permittivity": 2.74, "refractive_index_at_589_nm": 1.68, "refractive_index_at_589_nm_by_polarisation": {"at 50° from b": 1.54, "at 40° from b": 1.74, "at 38° from a": 1.76}, "birefringence_at_long_wavelengths": 0.206, "birefringence_at_589_nm": 0.227, "abbe_number": 33, "onset_of_direct_absorption_at_1_per_μm_eV": 4.86, "onset_above_band_gap_eV": 0.12, "onset_of_direct_absorption_at_10_per_μm_eV": 5.15, "direct_absorption_at_589_nm_per_μm": 0, "efficiency_of_an_ideal_solar_cell_0.5_μm_thick_by_direct_absorption_percent": 0.0}, "structure": {"cell": {"a": 5.252, "b": 8.596, "c": 15.175, "alpha": 107.32, "beta": 90.91, "gamma": 95.08}, "sites": [["N", "2i", 0.153, 0.1427, 0.3903], ["H", "2i", 0.0529, 0.0192, 0.644], ["H", "2i", 0.0363, 0.9032, 0.8976], ["H", "2i", 0.0867, 0.2216, 0.2767], ["H", "2i", 0.3197, 0.1422, 0.6529], ["H", "2i", 0.1361, 0.7429, 0.9036], ["H", "2i", 0.2832, 0.8752, 0.1552], ["H", "2i", 0.2598, 0.9545, 0.0273], ["H", "2i", 0.2078, 0.5811, 0.5672], ["H", "2i", 0.2441, 0.0847, 0.5083], ["H", "2i", 0.4867, 0.7617, 0.1736], ["H", "2i", 0.3439, 0.6485, 0.0311], ["H", "2i", 0.4569, 0.069, 0.1024], ["H", "2i", 0.4317, 0.3825, 0.0564], ["Lu", "2i", 0.0584, 0.6474, 0.2578], ["C", "2i", 0.2199, 0.2303, 0.3338], ["C", "2i", 0.2264, 0.4662, 0.9067], ["C", "2i", 0.306, 0.7238, 0.4312], ["C", "2i", 0.3078, 0.1556, 0.4631], ["C", "2i", 0.3865, 0.6596, 0.5791], ["C", "2i", 0.4501, 0.3292, 0.3458], ["C", "2i", 0.431, 0.555, 0.9787], ["C", "2i", 0.4616, 0.7453, 0.5176], ["C", "2i", 0.5143, 0.4289, 0.2824], ["O", "2i", 0.0406, 0.5419, 0.8924], ["O", "2i", 0.1017, 0.6312, 0.4144], ["O", "2i", 0.1408, 0.1335, 0.6707], ["O", "2i", 0.1926, 0.8589, 0.9107], ["O", "2i", 0.2846, 1.0124, 0.0942], ["O", "2i", 0.2406, 0.3211, 0.8555], ["O", "2i", 0.3144, 0.7971, 0.1896], ["O", "2i", 0.3344, 0.4614, 0.2368], ["O", "2i", 0.2552, 0.5233, 0.7206], ["O", "2i", 0.3856, 0.7946, 0.3725]], "relaxed_in": "r²SCAN+rVV10", "starting_structure": "a measured one from the Crystallography Open Database"}, "ground_state": {"method": "r²SCAN+rVV10", "program": "dft", "energy_above_hull_meV_per_atom": 116, "magnetic_order": "none"}, "notes_on_the_results": {"notes": ["Every transition is moved up by 1.11 eV, which makes the least direct gap 4.83 eV, as in HSE06. The band gap in HSE06 is 4.74 eV, and without phonons nothing is absorbed between the two.", "The transition across r²SCAN+rVV10's least direct gap, at a point near k = (−0.06, 0.41, 0.03), is weak: its Kane energy 2|p|²/m is 0.03 eV, as a mean over polarisations. The first transition at that point whose mean Kane energy is 1 eV or more lies 0.83 eV higher.", "Some polarisation reaches 1 per μm at 4.83 eV, and at 5.35 eV all of them do, a spread of 0.53 eV. The first polarisation lies at 52° from a and the last at 50° from b, 70° apart.", "Up to 12 eV, the mean ε₂, smoothed by 0.1 eV, has peaks of 2.9 at 5.9 eV, 1.5 at 7.9 eV and 1.8 at 10.4 eV.", "The onsets share the error of HSE06's gap. In our tests on crystals other than halides to which it gave 4 to 6 eV, HSE06 missed 14 measured band gaps by 0.4 eV on average, nearly always too narrow, and 28 edges of absorption by as much, either way.", "The remaining notes are on the crystal's structure and ground state.", "Its volume ends 9% smaller than in the measured structure from which it began. The calculation leaves out thermal and zero-point expansion."]}, "run_times": {"this_property": ["HSE06 single point with band energies (68 atoms, 8 k-points, bands at 7 k-points): 30 s on 32 vCPUs (AMD EPYC).", "r²SCAN+rVV10 single point with independent-particle optics (68 atoms, 30 k-points, 309 bands, k·p interpolation between the k-points): 64 s on 16 vCPUs (AMD EPYC).", "r²SCAN+rVV10 single point with independent-particle optics (68 atoms, 30 k-points, 1 k-point for the optics, 111 empty bands): 50 s on 16 vCPUs (AMD EPYC).", "Together these used 46 vCPU-minutes."]}}